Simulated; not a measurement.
{"formula": "SrMgCo2F8", "space_group": "P2/m", "property": "effective masses", "method": {"name": "r²SCAN+U without spin–orbit coupling or phonons, as the bare bands' conductivity masses, averaged over each edge's carriers at 300 K", "program": "The DFT code and BoltzTraP2 26.3.1"}, "notes": ["A carrier's mass is the harmonic mean over directions.", "The distance to the next band is the least at one k-point, among the states within 0.1 eV of the edge.", "The moments are held in their order, which a real crystal may have lost at 300 K. Another order, even of nearly the same energy, can halve or double a heavy mass.", "Values are capped at 50 mₑ. A heavier mass is only rough, and the interpolation's noise can make it far too light.", "These masses can depend strongly on the U, and with the same U two codes differed by a quarter in one of our tests. Real carriers in such a crystal may hop as small polarons, which are left out.", "The remaining notes are on the crystal's structure and ground state.", "In our tests on five chlorides and bromides, the gap in r²SCAN with a U was up to 1.5 eV too narrow. We have tested no fluoride, whose gap may be several eV too narrow.", "r²SCAN+U can choose the wrong magnetic order, or give one to a crystal that really has none."], "caution": "Some of these results are doubtful; see the notes after them.", "values": {"electron_mass_mₑ": "over 50", "electron_masses_by_direction_mₑ": {"along c": "over 50", "along b": "over 50", "along a": "over 50"}, "electron_density_of_states_mass_mₑ": 36, "effective_density_of_conduction_states_at_300_K_per_cm3": 5.5e+21, "distance_to_the_next_conduction_band_of_its_spin_eV": 0.0, "hole_mass_mₑ": 44, "hole_masses_by_direction_mₑ": {"at 6° from the normal to the ab plane": 21, "along b": "over 50", "at 6° from a": "over 50"}, "hole_density_of_states_mass_mₑ": 17, "effective_density_of_valence_states_at_300_K_per_cm3": 1.8e+21, "distance_to_the_next_valence_band_of_its_spin_eV": 0.0}, "structure": {"cell": {"a": 4.799, "b": 6.686, "c": 4.887, "beta": 92.13}, "sites": [["Sr", "1a", 0, 0, 0], ["Mg", "1b", 0, 0.5, 0], ["Co", "2l", 0.5, 0.2657, 0.5], ["F", "2m", 0.3681, 0, 0.7], ["F", "2n", 0.3136, 0.5, 0.714], ["F", "4o", 0.1864, 0.2878, 0.2207]], "relaxed_in": "r²SCAN+U (U = 2.3 eV on Co)", "starting_structure": "a calculated one from the Alexandria database"}, "ground_state": {"method": "r²SCAN+U", "program": "dft", "energy_above_hull_meV_per_atom": 79, "magnetic_order": "antiferromagnetic"}, "notes_on_the_results": {"notes": ["Electrons: 180 mₑ along c, 490 along b and 800 along a, with a harmonic mean of 340. Their density-of-states mass, with all bands and valleys, is 36.3 mₑ. At the edge's own wavevector, the next band of its spin lies 0.04 eV higher. Among the states within 0.1 eV of the edge, that vertical distance falls to zero.", "Holes: 20.6 mₑ at 6° from the normal to the ab plane, 78 along b and 140 at 6° from a, with a harmonic mean of 43.7. Their density-of-states mass, with all bands and valleys, is 17.3 mₑ. At the edge's own wavevector, the next band of its spin lies 0.11 eV lower. Among the states within 0.1 eV of the edge, that vertical distance falls to zero.", "The magnetic cell is twice as large as the crystal's primitive cell. That folds the bands, so the next band can be the same one, brought from another wavevector."], "on_the_method": {"known_error": "We have no test on magnets or on bands as narrow as its electrons' and holes', whose masses depend strongly on the functional and the U, and whose real carriers often hop as small polarons."}}, "run_times": {"this_property": ["r²SCAN+U single point with band energies, 4 runs (24 atoms, 120 k-points, spin-polarised): from 25 s (bands at 36 k-points) to 95 s (bands at 320 k-points) on 16 vCPUs (AMD EPYC), summing to 4.0 min.", "BoltzTraP2, band interpolation and Boltzmann transport (24 atoms, 12 bands, 63 irreducible k-points): 6 s on 4 vCPUs (AMD EPYC).", "Together these used 64 vCPU-minutes."]}}